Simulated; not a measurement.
{"formula": "LaIrAsF", "space_group": "P4/nmm", "property": "orbital make-up of the electronic states", "method": {"name": "r²SCAN, with Löwdin's projections of the states", "program": "our DFT code", "known_error": "In our tests on 61 crystals, our DFT code and VASP agreed within 0.05 eV on a centre and 1 point on a share nine times in ten, but another choice of orbitals often changes a share by 10 to 60% of itself, and typically moves a centre by 0.1 eV, or by 0.3 for an early metal's d and 0.7 for a metal's p."}, "notes": ["Our DFT code projects the states on free atoms' orbitals, made orthogonal by Löwdin's method, and our own script averages over energy, so counts and shares are approximate.", "A shell's centre is the mean energy of the middle 80% of its filled states, over all its element's atoms, and its marks are the means around their 10% and 90% points. Its count includes its share of the bonds, so a formally empty shell has one too.", "What a shell has below the lowest energy that is counted, as in the 2s bands of N, O and F, is left out, so its count can be short.", "Energies are from the Fermi level, and states are counted down to −12 eV, or −17 for As 4s. A shell may have gaps between its marks, so its centre is a mean and needn't be a level. Weight in a distant band can pull a mark far out, and the centre too.", "Densities of states are of both spins, and are converged to about 5%, except beside narrow peaks and in dips. Those at the Fermi level are averaged over about 0.1 eV, so beside a steep edge they take in its tail.", "The rest of the states lies in shells that aren't named, such as most elements' outer s, or in no orbital, as between the atoms. Most metals' empty p shells aren't projected on, so their neighbours' counts and shares take in part of that weight.", "The d shell of La is wide enough to take in part of the neighbours' states, so its weight in the filled states and at the Fermi level can be too high.", "The f shell of La is empty in the free atom, so its count is mixed in from other states, and its weight in the filled states and at the Fermi level depends much on the projection.", "These states are calculated without spin–orbit coupling, which would split Ir 5d."], "caution": "The crystal's structure or ground state is in some doubt; see the notes after the results.", "values": {"filled_shells": {"La 5d": {"electrons_per_atom": 1.6, "centre_eV": -3.66, "lower_mark_eV": -7.8, "upper_mark_eV": -0.4}, "La 4f": {"electrons_per_atom": 0.2, "centre_eV": -2.6, "lower_mark_eV": -7.3, "upper_mark_eV": -0.3}, "Ir 5d": {"electrons_per_atom": 7.8, "centre_eV": -3.6, "lower_mark_eV": -6.0, "upper_mark_eV": -1.5}, "As 4s": {"electrons_per_atom": 1.5, "centre_eV": -12.41, "lower_mark_eV": -13.2, "upper_mark_eV": -7.4}, "As 4p": {"electrons_per_atom": 3.4, "centre_eV": -4.77, "lower_mark_eV": -6.9, "upper_mark_eV": -1.5}, "F 2p": {"electrons_per_atom": 5.5, "centre_eV": -7.39, "lower_mark_eV": -8.0, "upper_mark_eV": -6.6}}, "states_at_the_fermi_level_per_eV_per_atom": 0.14, "mean_states_per_eV_per_atom_in_ranges_from_the_fermi_level": {"−1.5 to 0 eV": 0.34, "−0.3 to 0 eV": 0.17, "0 to 0.3 eV": 0.34, "0 to 1.5 eV": 0.36}, "shares_at_the_fermi_level_percent": {"La 5d": 40, "Ir 5d": 28, "As 4p": 19, "La 4f": 8, "F 2p": 1, "the rest": 4}, "states_at_the_fermi_level_per_eV_per_atom_of_its_element": {"La 5d": 0.22, "La 4f": 0.041, "Ir 5d": 0.16, "As 4s": 0.001, "As 4p": 0.1, "F 2p": 0.008}}, "structure": {"origin_choice": 2, "cell": {"a": 4.062, "c": 8.641}, "sites": [["La", "2c", 0.25, 0.25, 0.3123], ["Ir", "2a", 0.75, 0.25, 0], ["As", "2c", 0.25, 0.25, 0.8334], ["F", "2b", 0.75, 0.25, 0.5]], "relaxed_in": "r²SCAN", "starting_structure": "a calculated one from the Alexandria database"}, "ground_state": {"method": "r²SCAN", "program": "our DFT code", "energy_above_hull_meV_per_atom": 50, "magnetic_order": "none"}, "notes_on_the_results": {"notes": ["Within 1.5 eV of the Fermi level the density of states, per eV and atom and averaged over about 0.1 eV, is highest (0.71) at +0.85 eV. It stays above half of that from +0.18 to +0.97 eV. Within 1.5 eV of the Fermi level it is lowest (0.045) at +1.15 eV.", "The remaining notes are on the crystal's structure and ground state.", "The ground state's bands, in r²SCAN, touch or overlap only slightly, and that functional can close a real gap."]}, "run_times": {"this_property": ["Our DFT code, r²SCAN single point with density of states (8 atoms, 324 k-points, 2,048-point k-mesh for the density of states): 12 s on 16 vCPUs (AMD EPYC)."]}}